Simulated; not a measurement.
{"formula": "Ba2Cu3O2Se2", "space_group": "I4/mmm", "property": "relaxed structure and formation energy", "method": {"name": "r²SCAN", "program": "dft", "known_error": "On compounds other than oxides and halides in our tests, it missed measured formation enthalpies by 0.06 eV per atom and volumes by 1.6% on average. Its competing phases and elements may have used any of our builds. Put on one zero, their energies agreed within 0.13 meV per atom in nine of ten, but about one magnetic run in fifty ended in another state."}, "notes": ["A learned potential took the relaxation's first steps, and DFT finished it. No distortion of lower symmetry was looked for, except any that an order of spins or orbitals brings, so the crystal may be unstable against one.", "The hull is built from a list of measured and predicted phases of these elements, in the same method. Most of those were relaxed by a learned potential and then loosely by DFT, which in a few left the potential's cell as it was.", "In our tests the cohesive energies of 22 transition metals missed by 0.4 eV per atom on average, and a compound carries its elements' errors in proportion.", "The states at the Fermi level are averaged over about 0.1 eV.", "A label such as Cu1 counts that element's sites, in the structure's order.", "The formation energy is relative to bcc Ba, fcc Cu, O₂ molecules and trigonal Se.", "Our list of phases has no other structure of this formula, so none was compared.", "r²SCAN binds monovalent Cu in oxides too weakly against divalent Cu and the metal, by about 0.1 eV for each Cu atom in our test against measurement. So it makes Cu₂O unstable against CuO and Cu, though the real one is stable."], "caution": "Some of these results are doubtful; see the notes after them.", "values": {"formation_energy_eV_per_atom": -1.453, "energy_above_hull_meV_per_atom": 20, "cohesive_energy_eV_per_atom": 4.4, "band_gap_eV": 0.0, "states_at_fermi_level_per_eV_per_atom": 0.24, "unenhanced_sommerfeld_coefficient_mJ_per_K2_per_mol_of_atoms": 0.57, "density_g_per_cm3": 6.57, "volume_Å3_per_atom": 18.41, "magnetic_order": "antiferromagnetic", "kind_of_order_is_decided_in_this_method": true, "net_moment_μB_per_formula_unit": 0.0, "dimensions_of_bonding": 3, "is_polar": false, "nearest_neighbours_Å": {"Cu–O": 2.03, "Cu–Se": 2.49, "Ba–O": 2.71}, "neighbours": {"Ba": "4 O at 2.71 Å, 4 Se at 3.38 Å and 4 Cu at 3.39 Å [BaO₄Se₄ square antiprism]", "Cu1": "4 O at 2.03 Å [CuO₄ square]", "Cu2": "4 Se at 2.49 Å and 4 Cu at 2.87 Å [CuSe₄ tetrahedron]", "O": "2 Cu at 2.03 Å (180° apart) and 4 Ba at 2.71 Å", "Se": "4 Cu at 2.49 Å and 4 Ba at 3.38 Å"}, "shortest_distances_of_other_pairs_Å": {"Ba–Ba": 3.59}, "lowest_mixture_of_other_formulas": [{"formula": "BaSeO3", "space_group": "P2_1/m", "share_of_atoms": 0.37, "formation_energy_eV_per_atom": -2.066, "structure_is_from": "the Materials Project"}, {"formula": "Cu", "share_of_atoms": 0.333}, {"formula": "BaSe", "space_group": "Fm-3m", "share_of_atoms": 0.296, "formation_energy_eV_per_atom": -2.389, "structure_is_from": "the Materials Project"}], "energy_above_that_mixture_meV_per_atom": 20}, "structure": {"cell": {"a": 4.062, "c": 20.088}, "sites": [["Ba", "4e", 0, 0, 0.4105], ["Cu", "2a", 0, 0, 0], ["Cu", "4d", 0, 0.5, 0.25], ["O", "4c", 0, 0.5, 0], ["Se", "4e", 0, 0, 0.1782]], "relaxed_in": "r²SCAN", "before_relaxation": {"source": "a calculated one from the Alexandria database", "space_group": "I4/mmm", "cell": {"a": 4.106, "c": 20.296}, "sites": [["Ba", "4e", 0, 0, 0.4111], ["Cu", "2a", 0, 0, 0], ["Cu", "4d", 0, 0.5, 0.25], ["O", "4c", 0, 0.5, 0], ["Se", "4e", 0, 0, 0.1789]]}}, "notes_on_the_results": {"notes": ["Through its 4 O and 4 Se, Ba shares faces with 5 Ba, edges with 8 Cu, and corners with 8 Ba and 8 Cu. Through its 4 O, Cu1 shares edges with 8 Ba, and corners with 4 Cu (Cu–O–Cu 180°). Through its 4 Se, Cu2 shares edges with 4 Ba and 4 Cu, and corners with 8 Ba and 4 Cu (Cu–Se–Cu 109°).", "Only some starts reach its moments, and DFT often gives such a metal moments that the real one lacks, so this one's may not be real.", "It has no gap, as the valence and conduction bands overlap, by at least 0.56 eV."]}, "run_times": {"relaxation_and_ground_state": ["The learned potential PET-MAD, first guess at the structure, which DFT may not use (9 atoms): 11 s on 4 vCPUs (AMD EPYC).", "r²SCAN single point, 8 runs: from 9 s (9 atoms, 200 k-points, light settings) to 34 s (18 atoms, 100 k-points, spin-polarised, light settings) on 4 vCPUs (AMD EPYC), summing to 2.3 min.", "r²SCAN single point, 3 runs (18 atoms, spin-polarised): from 15 s (100 k-points, light settings) to 28 s (280 k-points) on 16 vCPUs (AMD EPYC), summing to 62 s.", "r²SCAN relaxation (9 atoms, 243 k-points, 5 steps): 22 s on 4 vCPUs (AMD EPYC).", "r²SCAN relaxation (18 atoms, 128 k-points, spin-polarised, 5 steps): 24 s on 16 vCPUs (AMD EPYC).", "r²SCAN single point with band energies, 2 runs (18 atoms, 280 k-points, spin-polarised): 33 s (bands at 10 k-points) and 59 s (bands at 141 k-points) on 16 vCPUs (AMD EPYC).", "Together these used 59 vCPU-minutes."]}}